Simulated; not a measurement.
{"formula": "LaY2Ni9", "space_group": "R-3m", "property": "magnetocrystalline anisotropy and orbital moments", "method": {"name": "r²SCAN with spin–orbit coupling, in the projected form, by second variation, summed by tetrahedra, without the spins' canting", "program": "dft", "known_error": "On 20 ferromagnetic metals in our tests, given their measured structures and orders, it had the measured easy direction for 16 and the anisotropy constant within a factor of two for 10, but another order can reverse its sign. r²SCAN has no unique form for spins that can tilt. On 60 random magnets with small cells, in the DFT code but with smearing, older PAW data and coarser k-meshes, the spin–orbit part in its multicollinear form, which we trust less, differed from the projected form's by a median of 21%, and had the other sign for 6."}, "notes": ["The anisotropy is for 0 K, and includes the dipolar energy. We haven't tested the orbital moments against measurements.", "An element's sites are numbered as they come in the structure."], "caution": "The crystal's structure or ground state is in some doubt; see the notes after the results.", "structure": {"cell": {"a": 4.987, "c": 24.167}, "sites": [["La", "3a", 0, 0, 0], ["Y", "6c", 0, 0, 0.1398], ["Ni", "3b", 0, 0, 0.5], ["Ni", "6c", 0, 0, 0.333], ["Ni", "18h", 0.1661, 0.8339, 0.2505]], "relaxed_in": "r²SCAN", "starting_structure": "a calculated one from the Open Quantum Materials Database"}, "values": {"anisotropy_constant_MJ_per_m3": -0.22, "anisotropy_energy_meV_per_magnetic_atom": -0.027, "easy_plane_at_right_angles_to": "c", "direction_is_clear_of_the_k_point_error": true, "spin_magnetisation_T": 0.11, "orbital_moments_μB": {"spins along c": {"La": -0.006, "Y": -0.003, "Ni1": 0.01, "Ni2": 0.017, "Ni3": 0.018}, "spins along a": {"La": -0.005, "Y": -0.003, "Ni1": 0.011, "Ni2": 0.026, "Ni3": 0.019}}}, "ground_state": {"method": "r²SCAN", "program": "dft", "energy_above_hull_meV_per_atom": 5, "magnetic_order": "ferromagnetic"}, "notes_on_the_results": {"notes": ["Spin–orbit coupling is added to the collinear state by second variation. In r²SCAN the spin moments within atomic spheres are La −0.06, Y −0.05, Ni1 0.18, Ni2 0.31, Ni3 0.26 μB.", "The spins lie in the plane at right angles to c. Along c they cost 0.0266 meV per magnetic atom more, so K = −0.221 MJ/m³, to within about 0.055 from the k-points and how they are summed.", "In meV per magnetic atom, the energy along a less that along c is made of −0.0135 from spin–orbit coupling in second variation with smearing, −0.0132 from removing the smearing and +0.0002 from the dipolar fields between the atoms (without a sample's shape). Half the change in each element's spin–orbit energy is La +0.0033, Y −0.0004, Ni −0.0161. That splits what two elements cause together equally between them, and would add up to the first part if second order were exact. The shares leave out what removing the smearing adds, so they are at best a rough guide to which element causes the anisotropy.", "Orbital moments are means over a site's atoms, projected on orthogonalised (Löwdin) atomic orbitals, in second variation, and positive where parallel to the atom's spin.", "The anisotropy field 2|K|/M would be 4.9 T, but no field, magnetic hardness or energy product is given as a value where μ₀M is under 0.2 T.", "The dipolar part is summed over the spin density of the run without spin–orbit coupling. It leaves out each atom's field on itself, taking an atom to be all the points that lie nearest to it.", "In its projected form, r²SCAN sees the spin density only along the direction that is being tested, so a tilt of the spins away from that direction has no exchange field. Symmetry lets the spins cant when they lie along some of these directions. The projected form leaves out the energy of that canting, which can exceed the whole anisotropy, and reverse its sign.", "The finest k-mesh has 2,048 points. The directions' energies are summed on it by tetrahedra, which have no smearing but converge more slowly with the k-mesh. The density, the spin and orbital moments and the elements' shares have a Gaussian smearing of 0.1 eV. The PAW data and the cutoff, of 528 eV, are the defaults of the DFT code.", "The remaining notes are on the crystal's structure and ground state.", "DFT often gives a metal weak moments that the real one lacks, so this one's may not be real."]}, "run_times": {"this_property": ["r²SCAN single point (12 atoms, 256 k-points, spin-polarised): 85 s on 4 vCPUs (Intel Xeon).", "NumPy and SciPy, dipolar sum over the spin density: 16 s on 4 vCPUs (Intel Xeon).", "r²SCAN single point with force-theorem magnetic anisotropy, continued from the converged state (12 atoms, 256 k-points, 2,048-point k-mesh for the non-self-consistent bands, spin-polarised): 13 min on 4 vCPUs (Intel Xeon).", "Together these used 57 vCPU-minutes."]}}